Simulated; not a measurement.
{"formula": "Ca3AsP", "space_group": "P2_1/c", "property": "lattice thermal conductivity", "of": {"temperature_K": 600}, "method": {"name": "the phonons' Boltzmann equation with three-phonon, four-phonon and isotope scattering, and wave-like tunnelling between branches, on forces from r²SCAN+rVV10", "program": "The DFT code, phono3py 4.13 and FourPhonon 1.3, with our own scripts for the force constants", "known_error": "In our test of r²SCAN near 300 K on 44 crystals that are bonded in three dimensions, it lay typically 13% above single crystals' measured values and 50% above polycrystals', and one in ten was off by a factor of 2."}, "notes": ["As and P are ordered here on sites with like surroundings, over which a real sample may mix them at random. The conductivity is the ordered model's. Scattering by disorder is left out, so the disordered alloy's may be several times lower, above all where it mixes unlike masses.", "The conductivity is a mean over directions, for the perfect lattice as it is at 0 K, whether or not that survives to this temperature.", "The force constants were fitted to the forces in 70 randomly displaced supercells, with Born charges found by perturbation theory with r²SCAN.", "The strongest bonds set the cubic forces' share, which says little of a loosely held atom.", "The carriers' medians are weighted by the heat that each mode carries, and that of the free path needn't be the product of the other two. These medians follow whichever modes still carry the heat, so more scattering can raise them.", "Branches are counted from the lowest at each wavevector.", "The phonons' mesh has 343 wavevectors, and a listed mode's share of the heat is that of all its equivalent wavevectors together. The modes nearest Γ also stand for the longer waves that the mesh misses, so their shares, and those of the lowest frequencies, depend on the mesh.", "Tunnelling between branches is in the conductivity, and is left out of the shares of the heat and of the medians.", "An element's sites are numbered in the order in which the structure lists them.", "Wavevectors q are in the reciprocal axes of the conventional cell.", "The remaining notes are on the crystal's structure and ground state.", "The gap in r²SCAN+rVV10 is typically 20 to 30% too narrow, by our tests."], "values": {"conductivity_W_per_m_K": 1.3, "conductivity_by_axis_W_per_m_K": {"a": 1.4, "b": 1.1, "c": 1.4}, "isotopically_pure_conductivity_W_per_m_K": 1.3, "conductivity_in_100_nm_grains_W_per_m_K": 1.2, "conductivity_by_axis_within_one_100_nm_grain_W_per_m_K": {"a": 1.2, "b": 1.0, "c": 1.3}, "frequency_below_which_heat_is_carried_in_100_nm_grains_cm-1": {"50%": 57, "90%": 188}, "percent_of_heat_by_the_lowest_three_branches_in_100_nm_grains": 59, "lattice_thermal_diffusivity_mm2_per_s": 0.84, "isochoric_heat_capacity_MJ_per_m3_K": 1.55, "heat_carriers": {"median_free_path_nm": 9.6, "median_speed_km_per_s": 2.6, "median_lifetime_ps": 3.5, "percent_of_heat_capacity_that_carries_half_the_heat": 0.81}, "frequency_below_which_heat_is_carried_cm-1": {"50%": 49, "90%": 175}, "percent_of_heat_by_frequency_cm-1": {"0 to 25": 12, "25 to 50": 40, "50 to 75": 15, "75 to 100": 8, "100 to 125": 6, "125 to 150": 5, "150 to 175": 4, "175 to 200": 3, "200 to 225": 2, "over 225": 5}, "percent_of_heat_by_branch": {"1": 20, "2": 23, "3": 22, "4": 4, "5": 2, "6": 2, "7 to 60": 27}, "modes_that_carry_the_most_heat": [{"branch": 3, "at": "q = (1/7, 0, 0)", "equivalent_wavevectors": 2, "frequency_cm-1": 35, "speed_km_per_s": 6.0, "lifetime_ps": 11, "percent_of_heat": 3.4}, {"branch": 3, "at": "q = (0, 0, 1/7)", "equivalent_wavevectors": 2, "frequency_cm-1": 30, "speed_km_per_s": 4.9, "lifetime_ps": 14, "percent_of_heat": 3.2}, {"branch": 2, "at": "q = (0, 1/7, 1/7)", "equivalent_wavevectors": 4, "frequency_cm-1": 27, "speed_km_per_s": 3.0, "lifetime_ps": 20, "percent_of_heat": 3.0}, {"branch": 3, "at": "q = (1/7, 1/7, 0)", "equivalent_wavevectors": 4, "frequency_cm-1": 45, "speed_km_per_s": 5.2, "lifetime_ps": 5.1, "percent_of_heat": 2.2}, {"branch": 1, "at": "q = (1/7, 0, 0)", "equivalent_wavevectors": 2, "frequency_cm-1": 16, "speed_km_per_s": 2.7, "lifetime_ps": 32, "percent_of_heat": 2.2}, {"branch": 1, "at": "q = (0, 0, 1/7)", "equivalent_wavevectors": 2, "frequency_cm-1": 16, "speed_km_per_s": 2.9, "lifetime_ps": 28, "percent_of_heat": 2.2}, {"branch": 3, "at": "q = (1/7, 0, −1/7)", "equivalent_wavevectors": 2, "frequency_cm-1": 42, "speed_km_per_s": 5.4, "lifetime_ps": 7.5, "percent_of_heat": 1.9}, {"branch": 3, "at": "q = (0, 1/7, 0)", "equivalent_wavevectors": 2, "frequency_cm-1": 31, "speed_km_per_s": 4.6, "lifetime_ps": 8.7, "percent_of_heat": 1.8}], "heat_capacity_weighted_anharmonic_linewidth_percent_of_frequency": 3.7, "cubic_forces_at_classical_thermal_displacements_percent_of_harmonic": 24, "four_phonon_percent_of_heat_carrying_phonons_scattering": 13, "tunnelling_percent_of_conductivity": 32}, "structure": {"cell": {"a": 8.356, "b": 7.879, "c": 8.093, "beta": 98.26}, "sites": [["Ca", "4e", 0.0609, 0.0098, 0.222], ["Ca", "4e", 0.2769, 0.1103, 0.5876], ["Ca", "4e", 0.3758, 0.6962, 0.4969], ["As", "4e", 0.4169, 0.0746, 0.262], ["P", "4e", 0.056, 0.7187, 0.0111]], "relaxed_in": "r²SCAN+rVV10", "starting_structure": "a calculated one from the Alexandria database"}, "ground_state": {"method": "r²SCAN+rVV10", "program": "dft", "energy_above_hull_meV_per_atom": 36, "magnetic_order": "none"}, "notes_on_the_results": {"notes": ["The conductivity would be 11% higher without four-phonon scattering, and unchanged in the relaxation-time approximation.", "Our own correction for the longest sound waves, which phono3py's mesh samples poorly, gives 10% of the conductivity.", "The grains' walls are taken to scatter every phonon. The conductivity in grains includes 0.42 W/(m K) of tunnelling, which was calculated again with the walls' scattering added to the modes' widths. The values by axis within one grain include tunnelling.", "Tunnelling isn't calculated again for the mean values without four-phonon scattering and with one isotope of each element, but is held at 0.42 W/(m K).", "By the fitted force constants, the lowest optical mode at Γ is 76 cm⁻¹, moving the atoms mostly along b, with 58% of its kinetic energy on As and 42% on Ca (30% on Ca3 and 11% on Ca2); and the lowest mode of the waves that double the cell, at q = (1/2, 0, 0), is 47 cm⁻¹, moving the atoms mostly along c, with 51% of its kinetic energy on As and 49% on Ca (35% on Ca3 and 12% on Ca2). A mode can be low because its atoms are heavy, so these shares needn't show which atom is held most loosely.", "A separate calculation of its harmonic spectrum, by frozen waves, found no imaginary mode at its own wavevectors."]}, "run_times": {"this_property": ["Drawing of randomly displaced supercells: 1 s on 4 vCPUs (AMD EPYC).", "r²SCAN+rVV10 single point, 74 runs: from 7 s (60 atoms, 4 k-points) to 1.8 min (100 atoms, 12 k-points) on 16 vCPUs, summing to 42 min.", "r²SCAN DFPT permittivity and Born charges with their ground state (20 atoms, 48 k-points, further k-points of its own for the field's response): 54 s on 16 vCPUs (AMD EPYC).", "phono3py and FourPhonon, phonon Boltzmann transport with three-phonon scattering and randomly sampled four-phonon processes, after a fit of force constants to given forces (20 atoms, 343 three-phonon q-points): 12 min on 16 vCPUs (AMD EPYC).", "Together these used 15 vCPU-hours."]}}